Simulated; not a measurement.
{"formula": "NiGa(BO3)2", "space_group": "P-1", "property": "lattice thermal conductivity", "of": {"temperature_K": 300}, "method": {"name": "the phonons' Boltzmann equation with three-phonon, four-phonon and isotope scattering but none by spins, and wave-like tunnelling between branches, on forces from r²SCAN+U", "program": "The DFT code, phono3py 4.13 and FourPhonon 1.3, with our own scripts for the force constants", "known_error": "In our test of r²SCAN near 300 K on 44 crystals that are bonded in three dimensions, it lay typically 13% above single crystals' measured values and 50% above polycrystals', and one in ten was off by a factor of 2. None of those was a metal or a magnet, or held hydrogen."}, "notes": ["The conductivity is a mean over directions, for the perfect lattice as it is at 0 K, whether or not that survives to this temperature.", "The forces are those of the antiferromagnetic state that was calculated, at 0 K. Heat that the spins carry is left out, and so is their scattering of phonons. That scattering would lower the lattice's part, above all where the spins are disordered. In our test at 300 K, MnF₂, MnO and MnTe, and NiO and Fe₂O₃ with a U, came out at 0.7 to 1.4 times their measured conductivities, but Cr₂O₃ at 3.4 times.", "The strongest bonds set the cubic forces' share, which says little of a loosely held atom.", "The carriers' medians are weighted by the heat that each mode carries, and that of the free path needn't be the product of the other two. These medians follow whichever modes still carry the heat, so more scattering can raise them.", "Branches are counted from the lowest at each wavevector.", "The phonons' mesh has 891 wavevectors, and a listed mode's share of the heat is that of all its equivalent wavevectors together. The modes nearest Γ also stand for the longer waves that the mesh misses, so their shares, and those of the lowest frequencies, depend on the mesh.", "Tunnelling between branches is in the conductivity, and is left out of the shares of the heat and of the medians.", "The crystal is taken as perfectly ordered, and any mixing of its elements on one kind of site, as in a solid solution, would usually lower the conductivity, and greatly if their masses differ widely.", "An element's sites are numbered in the order in which the structure lists them.", "The heat capacity and the diffusivity too are the vibrations' alone.", "Wavevectors q are in the reciprocal axes of the conventional cell.", "The remaining notes are on the crystal's structure and ground state.", "In our tests on oxides, the gap in r²SCAN with a U missed measured ones by 0.5 eV on average, and was about as often too wide as too narrow.", "r²SCAN+U can choose the wrong magnetic order, or give one to a crystal that really has none.", "With a U, an order of the d orbitals can distort a crystal far more than it really does."], "caution": "Some of these results are doubtful; see the notes after them.", "structure": {"cell": {"a": 4.498, "b": 4.539, "c": 5.34, "alpha": 89.67, "beta": 65.57, "gamma": 61.73}, "sites": [["Ni", "1a", 0, 0, 0], ["Ga", "1g", 0, 0.5, 0.5], ["B", "2i", 0.4901, 0.7566, 0.2446], ["O", "2i", 0.1947, 0.0555, 0.2426], ["O", "2i", 0.2045, 0.2399, 0.7551], ["O", "2i", 0.4808, 0.4617, 0.2578]], "relaxed_in": "r²SCAN+U (U = 2.4 eV on Ni)", "starting_structure": "a calculated one from the Alexandria database"}, "values": {"conductivity_W_per_m_K": 14, "conductivity_by_axis_W_per_m_K": {"a": 16, "b": 14, "c": 13}, "principal_conductivities_W_per_m_K": [10, 13, 17], "isotopically_pure_conductivity_W_per_m_K": 14, "conductivity_in_100_nm_grains_W_per_m_K": 9.2, "conductivity_by_axis_within_one_100_nm_grain_W_per_m_K": {"a": 11, "b": 9.7, "c": 8.7}, "frequency_below_which_heat_is_carried_in_100_nm_grains_cm-1": {"50%": 137, "90%": 316}, "percent_of_heat_by_the_lowest_three_branches_in_100_nm_grains": 71, "lattice_thermal_diffusivity_mm2_per_s": 4.5, "isochoric_heat_capacity_MJ_per_m3_K": 2.98, "heat_carriers": {"median_free_path_nm": 35, "median_speed_km_per_s": 4.3, "median_lifetime_ps": 7.2, "percent_of_heat_capacity_that_carries_half_the_heat": 1.4}, "frequency_below_which_heat_is_carried_cm-1": {"50%": 112, "90%": 279}, "percent_of_heat_by_frequency_cm-1": {"0 to 50": 10, "50 to 100": 33, "100 to 150": 28, "150 to 200": 10, "200 to 250": 6, "250 to 300": 5, "300 to 350": 4, "over 350": 5}, "percent_of_heat_by_branch": {"1": 27, "2": 25, "3": 27, "4": 3, "5": 2, "6": 3, "7 to 30": 13}, "modes_that_carry_the_most_heat": [{"branch": 3, "at": "q = (0, 0, 1/9)", "equivalent_wavevectors": 2, "frequency_cm-1": 57, "speed_km_per_s": 7.1, "lifetime_ps": 62, "percent_of_heat": 4.3}, {"branch": 3, "at": "q = (1/11, 0, 0)", "equivalent_wavevectors": 2, "frequency_cm-1": 74, "speed_km_per_s": 8.8, "lifetime_ps": 20, "percent_of_heat": 2.1}, {"branch": 3, "at": "q = (1/11, 1/9, 0)", "equivalent_wavevectors": 2, "frequency_cm-1": 85, "speed_km_per_s": 9.4, "lifetime_ps": 15, "percent_of_heat": 2.1}, {"branch": 2, "at": "q = (1/11, 0, 1/9)", "equivalent_wavevectors": 2, "frequency_cm-1": 41, "speed_km_per_s": 4.9, "lifetime_ps": 38, "percent_of_heat": 1.3}, {"branch": 3, "at": "q = (1/11, 1/9, 1/9)", "equivalent_wavevectors": 2, "frequency_cm-1": 84, "speed_km_per_s": 8.3, "lifetime_ps": 14, "percent_of_heat": 1.3}, {"branch": 2, "at": "q = (1/11, 1/9, 0)", "equivalent_wavevectors": 2, "frequency_cm-1": 47, "speed_km_per_s": 5.3, "lifetime_ps": 30, "percent_of_heat": 1.3}, {"branch": 1, "at": "q = (1/11, 0, 1/9)", "equivalent_wavevectors": 2, "frequency_cm-1": 35, "speed_km_per_s": 4.2, "lifetime_ps": 45, "percent_of_heat": 1.1}, {"branch": 3, "at": "q = (0, 1/9, −1/9)", "equivalent_wavevectors": 2, "frequency_cm-1": 86, "speed_km_per_s": 7.8, "lifetime_ps": 13, "percent_of_heat": 1.1}], "heat_capacity_weighted_anharmonic_linewidth_percent_of_frequency": 1.2, "cubic_forces_at_classical_thermal_displacements_percent_of_harmonic": 13, "four_phonon_percent_of_heat_carrying_phonons_scattering": 3, "tunnelling_percent_of_conductivity": 2}, "ground_state": {"method": "r²SCAN+U", "program": "dft", "energy_above_hull_meV_per_atom": 60, "magnetic_order": "antiferromagnetic"}, "notes_on_the_results": {"notes": ["The force constants were fitted to the forces in 70 randomly displaced supercells, without the long-range forces of Born charges, which couldn't be calculated.", "The direction of the lowest principal value lies 22° from the normal to a and c.", "The conductivity would be 3% higher without four-phonon scattering, and 1% higher in the relaxation-time approximation.", "Our own correction for the longest sound waves, which phono3py's mesh samples poorly, gives 12% of the conductivity.", "The grains' walls are taken to scatter every phonon. The conductivity in grains includes 0.31 W/(m K) of tunnelling, which was calculated again with the walls' scattering added to the modes' widths. The values by axis within one grain include tunnelling.", "By the fitted force constants, the lowest optical mode at Γ is 217 cm⁻¹, with 58% of its kinetic energy on Ga, 29% on Ni and 12% on O; and the lowest mode of the waves that double the cell, at q = (0, 0, 1/2), is 130 cm⁻¹, with 63% of its kinetic energy on Ga and 30% on O (11% on O1 and 10% on O3). A mode can be low because its atoms are heavy, so these shares needn't show which atom is held most loosely.", "A separate calculation of its harmonic spectrum, by frozen waves, found no imaginary mode at its own wavevectors.", "The remaining notes are on the crystal's structure and ground state.", "The crystal's relaxation began in space group R-3 with 10 atoms in the primitive cell, and didn't keep that symmetry."]}, "run_times": {"this_property": ["Drawing of randomly displaced supercells: 2 s on 4 vCPUs (Intel Xeon).", "r²SCAN+U single point, 74 runs (spin-polarised): from 14 s (60 atoms, 2×2×2 k-mesh) to 1.9 min (100 atoms, 3×3×3 k-mesh) on 16 vCPUs, summing to 49 min.", "PBEsol+U single point, 4 runs (20 atoms, spin-polarised): from 5 s (30 k-points, light settings) to 9 s (60 k-points) on 4 vCPUs (AMD EPYC), summing to 27 s.", "PBEsol+U single point (20 atoms, 540 k-points, spin-polarised): 21 s on 16 vCPUs (AMD EPYC).", "PBEsol+U search for the lowest filling of the orbitals, 2 runs (20 atoms, 18 k-points, spin-polarised, light settings): 5 to 6 s each on 4 vCPUs (AMD EPYC).", "PBEsol+U relaxation, 2 runs (20 atoms, spin-polarised): 27 s (120 k-points, 11 steps) and 45 s (224 k-points, 6 steps) on 16 vCPUs.", "PBEsol+U single point with band energies (20 atoms, 540 k-points, bands at 622 k-points, spin-polarised): 72 s on 16 vCPUs (Intel Xeon).", "phono3py and FourPhonon, phonon Boltzmann transport with three-phonon scattering and randomly sampled four-phonon processes, after a fit of force constants to given forces (10 atoms, 891 three-phonon q-points): 11 min on 16 vCPUs (AMD EPYC).", "Together these used 17 vCPU-hours."]}}